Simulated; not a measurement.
{"formula": "V2IrN", "space_group": "R-3m", "property": "Bader charges", "method": {"name": "r²SCAN, with Bader's analysis of the density", "program": "our DFT code", "known_error": "In our tests on over 100 crystals, our DFT code's and VASP's mean charges of an element differed by 0.01 e in the median, and by about 0.3 e at most, in perchlorates, where our DFT code's match a calculation with all the electrons."}, "notes": ["A Bader charge is not an oxidation state: in a salt it's usually smaller, and in an alloy it also counts how the atoms share the space.", "Our own script averages the atoms' charges, and gives any maximum of the density on a bond between two like atoms of a non-metal or metalloid to those atoms.", "Electrons between the atoms, as in an electride, count as an atom's unless the density has a maximum there.", "The values leave out spin–orbit coupling."], "values": {"mean_charges_e": {"V": 1.38, "Ir": -1.03, "N": -1.73}, "mean_basin_volumes_Å3": {"V": 8.4, "Ir": 19.0, "N": 9.1}}, "structure": {"cell": {"a": 2.833, "c": 19.427}, "sites": [["V", "6c", 0, 0, 0.2229], ["Ir", "3a", 0, 0, 0], ["N", "3b", 0, 0, 0.5]], "relaxed_in": "r²SCAN", "starting_structure": "a calculated one from the Alexandria database"}, "ground_state": {"method": "r²SCAN", "program": "our DFT code", "energy_above_hull_meV_per_atom": 64, "magnetic_order": "none"}, "run_times": {"this_property": ["Our DFT code, r²SCAN single point with Bader charges (4 atoms, 6,125 k-points): 25 s on 4 vCPUs (Intel Xeon)."]}}